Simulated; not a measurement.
{"formula": "RbSc3F10", "space_group": "Pmma", "property": "dielectric response", "method": {"name": "r²SCAN perturbation theory, at 0 K", "program": "dft"}, "notes": ["The indices and the reflectance, at normal incidence, hold well below the gap and above the vibrations, and the polarisability is by Clausius and Mossotti's relation. A single permittivity is a mean over directions, and the single index and the reflectance follow from the mean electronic permittivity. The principal indices are listed lowest first, and the birefringence is their spread.", "Tensors have x along a and y in the plane of a and b, and a Born tensor is that of the atom at its site's listed position, with a row for each direction of the field. An element's sites are numbered in the structure's order.", "The listed frequencies are harmonic, at Γ and transverse, with each degenerate set given once, and a negative one is imaginary. Stability away from Γ wasn't calculated.", "The remaining notes are on the crystal's structure and ground state.", "The gap of a halide in r²SCAN is typically 25 to 35% too narrow, by our tests."], "caution": "Some of these results are doubtful; see the notes after them.", "structure": {"cell": {"a": 7.921, "b": 7.587, "c": 6.605}, "sites": [["Rb", "2e", 0.25, 0, 0.0145], ["Sc", "2b", 0, 0.5, 0], ["Sc", "4h", 0, 0.2299, 0.5], ["F", "2d", 0, 0.5, 0.5], ["F", "2f", 0.25, 0.5, 0.0745], ["F", "4i", 0.0215, 0, 0.677], ["F", "4k", 0.25, 0.2193, 0.4381], ["F", "8l", 0.0467, 0.3044, 0.8024]], "relaxed_in": "r²SCAN", "starting_structure": "a calculated one from the Materials Cloud three-dimensional crystals database, as copied in the data set Massive Atomic Diversity"}, "values": {"static_permittivity": null, "electronic_permittivity": 2.34, "ionic_permittivity": null, "refractive_index": 1.53, "principal_refractive_indices": [1.515, 1.522, 1.549], "birefringence": 0.034, "reflectance_below_the_gap": 0.044, "electronic_polarisability_Å3_per_formula_unit": 14.6, "static_permittivity_tensor": null, "electronic_permittivity_tensor": [[2.29, 0, 0], [0, 2.4, 0], [0, 0, 2.32]], "born_charges_e": [{"site": "Rb", "mean": 1.26, "tensor": [[1.23, 0, 0], [0, 1.2, 0], [0, 0, 1.37]]}, {"site": "Sc1", "mean": 3.77, "tensor": [[3.73, 0, 0.2], [0, 3.72, 0], [-0.33, 0, 3.85]]}, {"site": "Sc2", "mean": 3.79, "tensor": [[3.72, 0, -0.25], [0, 4.1, 0], [0.09, 0, 3.55]]}, {"site": "F1", "mean": -1.26, "tensor": [[-0.64, 0, 0.02], [0, -2.36, 0], [-0.01, 0, -0.76]]}, {"site": "F2", "mean": -1.27, "tensor": [[-2.36, 0, 0], [0, -0.69, 0], [0, 0, -0.76]]}, {"site": "F3", "mean": -1.22, "tensor": [[-0.79, 0, -0.03], [0, -1.77, 0], [-0.06, 0, -1.1]]}, {"site": "F4", "mean": -1.3, "tensor": [[-2.42, 0, 0], [0, -0.72, -0.03], [0, -0.02, -0.75]]}, {"site": "F5", "mean": -1.26, "tensor": [[-0.74, 0.07, -0.03], [0.08, -1.27, -0.6], [0, -0.66, -1.77]]}], "infrared_active_frequencies_cm-1": [-16, 43, 52, 68, 74, 78, 91, 110, 114, 122, 129, 149, 158, 167, 176, 186, 195, 220, 236, 237, 252, 270, 290, 330, 354, 359, 373, 377, 384, 400, 429, 457, 463, 467, 468, 488, 577], "permittivity_that_each_adds": null, "other_optical_frequencies_cm-1": [31, 64, 72, 85, 90, 102, 110, 123, 130, 131, 139, 163, 169, 171, 174, 195, 198, 215, 227, 228, 263, 288, 295, 297, 308, 310, 333, 337, 361, 371, 396, 416, 424, 449, 452, 458, 465, 465, 473, 475, 556, 563, 581, 597], "highest_polar_longitudinal_frequency_cm-1": 649}, "ground_state": {"method": "r²SCAN", "program": "dft", "energy_above_hull_meV_per_atom": 2, "magnetic_order": "none"}, "notes_on_the_results": {"notes": ["The static permittivity is too unsure to count as a result. A polar vibration, at 16i cm⁻¹, is too near zero to tell whether the crystal would distort, since for such a vibration a real frequency under 26 cm⁻¹ can't be told from an imaginary one. From the electrons and the real vibrations alone, the static permittivity would be 7.79 along a, 13.6 along b and 10.7 along c, with a mean of 10.7.", "The lowest optical vibration's kinetic energy is 71% F, 19% Sc and 11% Rb, and the highest one's 94% F.", "By site, the lowest vibration's kinetic energy is 36% F5, 22% F1, 16% Sc1 and 11% Rb.", "The structure's symmetry forbids piezoelectricity."], "on_the_method": {"known_error": "In our tests against measurements, in r²SCAN, electronic permittivities under 5, in transition metals' compounds, were typically 10% off (4 crystals)."}}, "run_times": {"this_property": ["r²SCAN DFPT Γ-point phonons, permittivity and Born charges with their ground state (28 atoms, 36 k-points, further k-points of its own for the field's response): 77 s on 16 vCPUs (AMD EPYC)."]}}